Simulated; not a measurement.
{"formula": "La2MgGeO6", "space_group": "R-3", "property": "barrier to an ion's migration", "of": {"ion": "Mg", "charge": 2, "mechanism": "vacancy", "path": "the easiest"}, "method": {"name": "a search for hops in the learned potential PET-MAD, which gave no path to be calculated in r²SCAN", "program": "UPET 0.3.1 and ASE 3.30", "known_error": "For doubly charged ions in crystals without moments we have compared only four barriers with measurements, which plain r²SCAN missed by 0.1 to 0.3 eV, three of them too low."}, "notes": ["The search ran in the learned potential PET-MAD, in a supercell of 80 atoms that repeats every 10.9 Å, with the crystal's lattice held. The potential has no notion of charge.", "Every barrier, place, length and energy here, but the perfect crystal's, comes from structures that the learned potential relaxed and DFT didn't.", "Within one search, any second potential only recalculates the energies, with no atom moved, and its figures aren't given here.", "The remaining notes are on the crystal's structure and ground state.", "The gap in r²SCAN is typically 20 to 30% too narrow, by our tests."], "structure": {"cell": {"a": 5.521, "c": 13.334}, "sites": [["La", "6c", 0, 0, 0.2506], ["Mg", "3a", 0, 0, 0], ["Ge", "3b", 0, 0, 0.5], ["O", "18f", 0.0148, 0.4494, 0.2477]], "relaxed_in": "r²SCAN", "starting_structure": "a measured one from the Crystallography Open Database"}, "values": {"barrier_eV": null}, "ground_state": {"method": "r²SCAN", "program": "dft", "energy_above_hull_meV_per_atom": 0, "magnetic_order": "none"}, "notes_on_the_results": {"notes": ["No barrier is given, since the search in the learned potential found no path through the crystal among the hops of up to 8.4 Å that it screened. It dropped 3 of those, for lying over about 5 eV halfway or for sliding to another resting place. Longer hops weren't tried.", "The remaining notes are on the crystal's structure and ground state.", "The crystal's relaxation began in space group R3 with 10 atoms in the primitive cell, and ended within 0.03 Å of the higher symmetry of space group R-3."]}, "run_times": {"this_property": ["The learned potential PET-MAD, relaxations and nudged elastic bands for a vacancy's hops, then single points of the smaller cell in PET-OMat (79 atoms, minima and saddles relaxed again with 319 atoms): 3.3 min on 16 vCPUs (AMD EPYC)."]}}